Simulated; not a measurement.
{"formula": "V3NiIr2Ga2Al", "space_group": "Amm2", "property": "Bader charges", "method": {"name": "r²SCAN, with Bader's analysis of the density", "program": "our DFT code", "known_error": "In our tests on over 100 crystals, our DFT code's and VASP's mean charges of an element differed by 0.01 e in the median, and by about 0.3 e at most, in perchlorates, where our DFT code's match a calculation with all the electrons."}, "notes": ["A Bader charge is not an oxidation state: in a salt it's usually smaller, and in an alloy it also counts how the atoms share the space.", "Our own script averages the atoms' charges, and gives any maximum of the density on a bond between two like atoms of a non-metal or metalloid to those atoms.", "Electrons between the atoms, as in an electride, count as an atom's unless the density has a maximum there.", "The values leave out spin–orbit coupling.", "The remaining notes are on the crystal's structure and ground state.", "r²SCAN can give a metal moments that are too large, or that the real one lacks, and can choose the wrong order."], "structure": {"cell": {"a": 2.788, "b": 12.332, "c": 7.117}, "sites": [["V", "2a", 0, 0, 0], ["V", "4d", 0, 0.1875, 0.4477], ["Ni", "2a", 0, 0, 0.6346], ["Ir", "4e", 0.5, 0.1633, 0.1337], ["Ga", "4e", 0.5, 0.1412, 0.7699], ["Al", "2b", 0.5, 0, 0.3565]], "relaxed_in": "r²SCAN", "starting_structure": "a calculated one from the Open Quantum Materials Database"}, "values": {"mean_charges_e": {"V": 1.09, "Ni": -1.42, "Ir": -1.83, "Ga": 0.04, "Al": 1.74}, "mean_basin_volumes_Å3": {"V": 10.1, "Ni": 16.1, "Ir": 21.3, "Ga": 13.4, "Al": 6.7}}, "ground_state": {"method": "r²SCAN", "program": "our DFT code", "energy_above_hull_meV_per_atom": 102, "magnetic_order": "antiferromagnetic"}, "run_times": {"this_property": ["Our DFT code, r²SCAN single point with Bader charges (18 atoms, 360 k-points, spin-polarised): 2.4 min on 16 vCPUs (AMD EPYC)."]}}